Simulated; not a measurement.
{"formula": "CoNb2O6", "space_group": "P4_2/mnm", "property": "altermagnetism and spin splitting", "method": {"name": "r²SCAN+U (U = 2.3 eV on Co)", "program": "dft", "known_error": "Its classing of a given order agreed with a second analysis for all 137 antiferromagnets in our tests, so it is as sure as the calculated order and structure."}, "notes": ["These values belong to the calculated collinear order, which may well not be the real one, and another order would have others.", "In the calculated order, spins are opposed in half of the Co–Co pairs at 4.75 Å and in half at 5.67 Å. The real crystal's pattern can be another.", "The remaining notes are on the crystal's structure and ground state.", "In our tests on oxides, the gap in r²SCAN with a U missed measured ones by 0.5 eV on average, and was about as often too wide as too narrow.", "r²SCAN+U can choose the wrong magnetic order, or give one to a crystal that really has none."], "values": {"is_altermagnet": false, "largest_spin_moment_within_a_sphere_μB": 2.62, "best_other_order_less_best_altermagnet_meV_per_magnetic_atom": -3.6}, "structure": {"cell": {"a": 4.753, "c": 9.141}, "sites": [["Co", "2a", 0, 0, 0], ["Nb", "4e", 0, 0, 0.331], ["O", "4f", 0.311, 0.311, 0], ["O", "8j", 0.2958, 0.2958, 0.324]], "relaxed_in": "r²SCAN+U (U = 2.3 eV on Co)", "starting_structure": "a calculated one from the Materials Project"}, "ground_state": {"method": "r²SCAN+U", "program": "dft", "energy_above_hull_meV_per_atom": 24, "magnetic_order": "antiferromagnetic"}, "notes_on_the_results": {"notes": ["It isn't an altermagnet, since a translation takes one spin's atoms to the other's, which makes the two spins' bands the same at every k-point. Of the orders that were searched, the best altermagnet lies 3.6 meV per Co higher. That compares the best order of each sort on the structure and k-points of the search's rougher runs, and so leaves out what each gains by relaxing.", "The remaining notes are on the crystal's structure and ground state.", "The crystal lies 24 meV per atom above another structure of this formula, a measured one (COD 8103680) in space group Pbcn."]}}